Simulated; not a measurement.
{"film": "RhAl", "face": "RhAl(110)", "precursor": "Rh(Me-amd)(CO)2", "co_reactants": ["AlH3(N(CH3)3)"], "abbreviations": {"HMe-amd": "N,N'-dimethylacetamidine, C4H10N2", "Me-amd": "N,N'-dimethylacetamidinate, C4H9N2"}, "about": "A calculated cycle of thermal atomic layer deposition (ALD), in growth on one face of the film itself, so it says nothing of nucleation on another material. Its values are calculated, and use a measurement only where they say so. The precursor and the process may never have been tried, and volatility wasn't calculated. * marks an adsorbed species, (g) a gas and (s) a solid. Formulas show which atoms are joined, and no multiple bonds.", "caveat": "In rev-vdW-DF2's tests of this slab with Cl, CO and an adatom, a finer k-mesh than the energies' moved an energy of adsorption by up to 0.04 eV (2.3%), a wider cell (where the site was the same) by 0.009 eV (0.5%), and more held layers by 0.06 eV (3.7%), where the percentages are of those energies' mean size.", "series": ["Thermal ALD on RhAl(110) with AlH3(N(CH3)3), in which the metal's precursor changes", "Thermal ALD on RhAl(110) from Rh(Me-amd)(CO)2, in which the co-reactant changes", "Thermal ALD from Rh(Me-amd)(CO)2 and AlH3(N(CH3)3), in which the film or its face changes"], "conditions": "Rh(Me-amd)(CO)2 at 10 Pa for 2 s, then AlH3(N(CH3)3) at 100 Pa for 10 s, each followed by 5 s in vacuum.", "method": {"slab": "The slab was cut from the crystal at rev-vdW-DF2's lattice (a = 2.990 Å), and is 6.4 Å thick, with its lowest 50% of atoms held and Al and Rh outermost. In rev-vdW-DF2 it had the lowest surface energy of 8 endings of 5 low-index faces that aren't polar, each in its smallest cell, at chemical potentials midway between those of the film's equilibria with its two neighbouring solids.", "dft": "Plane-wave PAW DFT in our DFT code. Each adsorbed fragment and each step was calculated alone on a slab about 11 to 14 Å wide. Learned potentials proposed poses and paths, and rev-vdW-DF2 gave the structures and the adsorbates' harmonic vibrations. r²SCAN+rVV10, optB88-vdW and RPBE are single points on those. optB88-vdW is close kin to rev-vdW-DF2, so their agreement shows little. RPBE has no dispersion, and can leave a molecule unbound on those structures, which acts as a false barrier to its landing, so its kinetics means little for bulky precursors.", "network": "The steps were listed by rule: the loss of each ligand, the scissions of small fragments, chosen transfers of H and of ligands, and the ways to volatile products. A step outside that list may be faster. A metal complex or silane that any of our cycles doses is taken only in the pose in which it lands, even where a step makes it on the face. Some have a form that is lower by 0.2 to about 2 eV, so such a step can be far too slow. A larger ligand breaks down only by the one or two routes that a rough search with the learned potential PET-MAD found easiest, and takes H in one order. That choice matters: for one Ru precursor, adding other cycles' carbon fragments cut the growth 7 to 600 times, and the precursor's own deposition thousands of times. The co-reactant by itself runs on all this cycle's steps, which depend on the precursor's ligands, so its own deposit, and whether growth counts as self-limited, can differ greatly between cycles on one face.", "rates": "Harmonic transition-state theory, on the adsorbates' own modes less a saddle's lowest, with those under 50 cm⁻¹ raised to that, and ideal gases with their full entropy. There's no tunnelling, and equivalent paths count once. Diffusion and a molecule's landing in its adsorbed state are assumed to have no barrier. An atom joins or leaves a solid, with no barrier, as a bare adatom. On a flat face a lone one usually lies well above the solid, so the last ligand may leave more easily at a real step or island. A metal atom can also do so with one of the face's O, as at a kink, and in a further run with one halogen. Either can give etching, which may or may not be real. Where DFT's layers of a compound film's own elements, or of Al or Zn, gather into islands, atoms also pass straight between those and the solids, which can speed etching as well as growth, though a step's values are a lone adatom's. Other atoms first have to leave theirs.", "simulation": "Our own mean-field rate equations, with 15 sites a nm² and nothing fitted to measurements, ran from the clean face for up to 100 cycles. Residues can go on building up for thousands, so even a growth that isn't marked as still changing may later fall, or stop. By-products never return, one with a metal, Si or B but no C or H leaves no faster than its vapour pressure in that functional allows (where it isn't also a reactant, and the calculated solids and 100 Pa of O2 can make it up; RPBE's is often many powers of ten above the others', and can give false etching), and the face keeps its structure. In a cycle, residues stay on top and block the face, and a solid that their chemical potentials favour is only noted. The precursor was also run by itself, on the steps that all its cycles on this face share, and once more with its metal's carbides, nitrides, oxides and phosphides free to grow and one atomic layer of the film within reach. Any carbon of its own can also become graphite, with no barrier, in a third such run, and in no other. In those three its own O, and its N except on a nitride, are crowded as its other fragments are. No other solid has a surface of its own, so the model can miss the growth of an oxide that ends a real window. The cycles ended sooner only where they repeated exactly, or were very slow to integrate. Any others are marked as still changing if their deposit varied by over 5% plus 0.005 atoms a nm² in the last 30, unless they swing. A swing's mean can depend on the time steps. The metal and each calculated compound of the film's two elements can grow, with no barrier to nucleation or to mixing, though a bare metal atom reaches a compound only through its pure solid, and one atomic layer of the earlier film can react in each cycle, or in the whole of a reactant's run by itself. Many windows rest on that depth. Bare foreign adatoms that are under 1e-20 a site name no solid, unless the face also holds islands of them, or bare carbon chains.", "crowding": "A fragment's binding weakens as in DFT's layers of it, or of one with the same two or more atoms other than H, and steeply beyond the densest, which a small cell can make too sharp for a large ligand. Any other, and NH3, is raised by the layer's spreading pressure times its van der Waals footprint, and if it's volatile by at most its binding. Any attraction in DFT's layers is left out, unless single atoms gather into islands. A gas with a calculated vapour pressure counts as volatile above 1e-4 Pa, a sharp switch that can itself start or stop the growth. Only this cycle's own layers lend their curves, so another cycle on this face may crowd the same fragment differently. A molecule that may lie on top of the layer takes almost no room, so one that evaporates slowly can pile up past a layer. A metal complex's saddle is raised as its reactants are, and any other by the mean of its two sides. There are no hydrogen bonds between unlike species, so NH3 and H2O are hindered too much. In 5678 of our rev-vdW-DF2 calculations of a fragment or a saddle in a layer of another, made after this rule was chosen, the mean rise was 0.52 eV, and 0.80 eV by this rule, whose mean error was 0.50 eV (77% of the rises' mean size). 40% of those layers were of O, CO, Cl or F, and 75% on pure metals. A full layer can jam, since a step's products need their whole size in it, which can give a false lack of growth. Growth can be very sensitive to those sizes: making one residue 7% smaller cut one cycle's a hundredfold, and giving fragments that differ only in H their own sizes, in place of one, moved some onsets by over 200 K, in several functionals alike. The model also assumes that H crowds only H, that bare metal atoms crowd only each other, that a co-reactant's own O, N, halogen, Si, B, Al or Zn species crowd only each other (but for O beside a halide or oxide precursor), and that all the rest crowd each other. In DFT's layers those groups do crowd each other. The assumption stands in for a real layer's defects and for reactions on top of it, so the groups' amounts can add up to more than a real face holds. One further run has a single group. Where a layer was calculated in two cells, and its lone fragment binds more strongly in the wider one than in the narrower, that gain counts as part of the crowding here, also for the fragments that take its curve, and so isn't in the printed steps. Once off its Al, the alane's amine is crowded with the precursor's residues, on its own layer's curve, but is raised by at most its binding."}, "checks_against_measurements": ["This model missed our pass mark against published processes (70% of each outcome right, and temperatures within 50 K, better than guessing their median and 75% in order). So did an earlier version, whose cases guided its changes. It ran at its own doses, on flat faces, and is fitted to no case, but wasn't built blind to any. Growth counted, self-limited or not, at any temperature that the paper tried, unless one foreign solid stayed favoured. The figures are rev-vdW-DF2's. Its new cases are too few for a pass. Of 6 processes that grew the metal, it grew it in 3, but all of those are just old cases with one more dose. In 6 that grew an oxide or a nitride, it grew no metal, but nothing else either. For 7 precursors, its temperatures of decomposition were a mean 219 K from the published ones (42% of the absolute temperature; +162 K with its sign), or 120 K (23%; +40 K) if their carbon can become graphite, against 85 K for guessing their median. Many of the published ones are only upper bounds, and one is disputed. On the old cases, which are no test of the changes, it grew the metal in 19 of the 24 that did (RPBE in 4, and rev-vdW-DF2 in 2 if every adsorbate crowds every other), and wrongly in 3 of the 11 that didn't. It was off by 78 K (16%; +58 K) in 18 lowest reported temperatures of growth, against 47 K for guessing, and by 267 K (50%; +255 K) in 8 of decomposition, or 126 K (24%; +37 K) with graphite, against 86 K. Temperatures outside 50 to 650 °C count as those ends, and without graphite 9 of the 15 precursors didn't decompose below 650 °C. Most of the processes that grew the metal burn the ligands of Ru, Rh or Ir, and none confirms the model's growth from a chloride, or of a silicide or an aluminide.", "Against the tabulated enthalpies of 26 whole reactions of 12 precursors (halides, carbonyls and RuO₄), for each molecule of precursor, the mean absolute error was 1.57 eV (47% of the mean size) in rev-vdW-DF2, 1.59 (47%) in r²SCAN+rVV10, 1.94 (57%) in optB88-vdW and 1.76 (52%) in RPBE. Every one was too far uphill in every method, so the methods' spread doesn't show this error. VASP repeated three of them in all but RPBE, and was a further 0.05 to 0.36 eV uphill (2% to 13% of the error). In rev-vdW-DF2, 93 differences between them of over 0.3 eV (5.1 on average) were 15% off, and 95% had the right sign. So rev-vdW-DF2 missed our pass mark (0.5 eV and 15%). For 3 that burn two precursors' ligands, the mean absolute error was 5.53 eV (8.9% of the mean size) in rev-vdW-DF2, 4.46 (7.1%) in r²SCAN+rVV10, 5.67 (9.1%) in optB88-vdW and 4.88 (7.8%) in RPBE. So rev-vdW-DF2 missed our pass mark (the same).", "Against 15 barriers of small molecules on Ru, Rh, Ir and NiAl, derived from measurements (three are those of functionals that match molecular beams, one of them RPBE), the mean absolute error was 0.41 eV (46% of the mean size) in rev-vdW-DF2, 0.50 (55%) in r²SCAN+rVV10, 0.35 (39%) in optB88-vdW and 0.16 (18%) in RPBE. On average rev-vdW-DF2 put the 7 from the gas 0.56 eV (77%) too low, the 5 splittings on the surface 0.29 eV (31%) too low and the 3 recombinations 0.28 eV (22%) too high. In rev-vdW-DF2, 29 differences between them of over 0.2 eV (0.87 on average) were 58% off, and 86% had the right sign. So rev-vdW-DF2 missed our pass mark (0.2 eV and 25%, with differences under 50% off and 85% right in sign). RPBE met it. Trends between faces are barely tested. No measured case had a halogen, a precursor or a large ligand, or was on Mo or a silicide.", "Against 9 binding energies of H, O and small molecules on Ru, Rh and Ir, derived from measurements, the mean absolute error was 0.33 eV (29% of the mean size) in rev-vdW-DF2, 0.49 (43%) in r²SCAN+rVV10, 0.33 (29%) in optB88-vdW and 0.29 (25%) in RPBE. In rev-vdW-DF2, all of them were too strong. RPBE's error is mostly that of NH₃ and two alkanes, which it binds too weakly or not at all. In rev-vdW-DF2, 7 differences between them of over 0.2 eV (0.61 on average) were 25% off, and 100% had the right sign. So rev-vdW-DF2 missed our pass mark (0.2 eV and 25%, with differences under 50% off and 85% right in sign). Trends between faces are barely tested. No measured case had a halogen, a precursor or a large ligand, or was on Mo or a compound."], "this_network": {"fragments": 90, "steps": {"with a saddle": 139, "with an estimated top": 2}, "layers": 20}, "how_steps_are_given": "Each functional's list is the reaction energy and the barrier (electronic, in eV), and log10 of the rate constant per second at 200, 300 and 400 °C. All are for the bare face, and count from reactants that lie apart, so crowding changes them. A rate is the constant times each reactant's coverage, and a landing's is for one site at its dose's pressure. The bonds and the prefactor are rev-vdW-DF2's, and the prefactor goes with the electronic barrier at 300 °C. The lists of fastest steps rank only scissions, chosen transfers and desorption, and not additions or most other reverse steps, which may be faster.", "cycle": {"simulation": "rev-vdW-DF2's at 100 °C", "outcome": "unlimited growth, off the film's composition, with solid Al2O3 favoured; the co-reactant by itself, from the clean face, goes on depositing its own metal", "its last cycle's balance for each Rh atom, to two figures, without traces but with side reactions, which an endless supply of gas can make huge": "Rh(Me-amd)(CO)2(g) + 30 AlH3(N(CH3)3)(g) → 0.017 Rh4Al13(s) + 0.0073 Rh2Al5(s) + 0.46 Rh2Al9(s) + 25 Al(s) + 0.66 AlH2(Me-amd)(g) + 0.34 CH3NC(CH3)NCH2(g) + 30 N(CH3)3(g) + 2 CO(g) + 44 H2(g)", "doubt": "For its gases to leave at 100 °C, the model's crowding has to weaken their binding: AlH2(Me-amd)'s by at least 2.0 eV and CH3NC(CH3)NCH2's by at least 1.0 eV. On a real face they may stay, or react in another way.", "route": "One closed route along that cycle's net flows, for one unit of Rh2Al9. Others run beside it, so its net reaction needn't be the balance.", "net": {"reaction": "2 Rh(Me-amd)(CO)2(g) + 9 AlH3(N(CH3)3)(g) → Rh2Al9(s) + 2 CH3NC(CH3)NCH2(g) + 9 N(CH3)3(g) + 4 CO(g) + 29/2 H2(g)", "electronic energy, and free energy at 200, 300 and 400 °C with each gas at 1 bar, in eV": {"rev-vdW-DF2": [-0.36, -12.27, -14.52, -16.78], "r²SCAN+rVV10": [0.08, -11.83, -14.07, -16.34], "optB88-vdW": [1.16, -10.74, -12.99, -15.26], "RPBE": [-2.45, -14.35, -16.6, -18.86]}, "agreement": "The functionals agree on the sign at 300 °C, where they differ by up to 3.61 eV, or 25% of its mean size.", "by_other_methods": {"about": "Enthalpy at 298 K, partly from measurement. The gases and the solid's free atoms are in each method, in Gaussians, with rev-vdW-DF2's vibrations. The atoms condense by their elements' measured enthalpies of sublimation (CRC Handbook, 2000), and a compound forms from its elements in rev-vdW-DF2. It has no spin–orbit coupling, whose lowering of a heavy atom would put deposition further downhill. No rate or simulation uses it. Against the tabulated enthalpies of 12 reductions of gaseous halides and oxides by H₂, the mean absolute error was 0.46 eV (20% of the mean size) in ωB97M-V, 0.55 (23%) in ωB97M(2) and 0.35 (15%) in CCSD(T). So ωB97M-V missed our pass mark (0.5 eV and 15%). On the 26 reactions by which the slabs' methods were checked, the mean absolute error was 0.72 eV (21% of the mean size) in ωB97M-V, 0.85 (25%) in ωB97M(2) and 0.32 (9.4%) in CCSD(T). On the 3 that burn ligands, the mean absolute error was 1.68 eV (2.7% of the mean size) in ωB97M-V, 1.68 (2.7%) in ωB97M(2) and 0.32 (2.1%) in CCSD(T) (on the 1 that gave a value). No scored case had Rh or Ir.", "enthalpy_at_25_°C_eV": {"CCSD(T)": -1.36, "ωB97M-V": -1.6, "ωB97M(2)": -0.33}}}, "doses": [{"dose": "Rh(Me-amd)(CO)2", "sum": "2 Rh(Me-amd)(CO)2(g) + 9 Al* → Rh2Al9(s) + 2 CH3NC(CH3)NCH2(g) + 4 CO(g) + H2(g)", "steps": [{"step": "Rh(Me-amd)(CO)2(g) → Rh(Me-amd)(CO)2*", "times": "2", "rev-vdW-DF2": [-3.02, 0.0, 3.7, 3.7, 3.6], "r²SCAN+rVV10": [-3.42, 0.0, 3.7, 3.7, 3.6], "optB88-vdW": [-3.05, 0.0, 3.7, 3.7, 3.6], "RPBE": [-1.01, 0.0, 3.7, 3.7, 3.6]}, {"step": "Rh(Me-amd)(CO)2* → Rh(CO)2* + Me-amd*", "times": "2", "rev-vdW-DF2": [-0.73, 0.07, 12.2, 12.4, 12.4], "r²SCAN+rVV10": [-0.75, 0.09, 12.0, 12.2, 12.3], "optB88-vdW": [-0.72, 0.04, 12.6, 12.7, 12.7], "RPBE": [-0.83, 0.02, 12.8, 12.8, 12.8], "bonds_at_the_saddle": "Rh–N 2.59 Å", "log10_prefactor": 13.0}, {"step": "Me-amd* → CH3NC(CH3)NCH2* + H*", "times": "2", "rev-vdW-DF2": [-0.12, 0.69, 6.5, 7.6, 8.3], "r²SCAN+rVV10": [-0.16, 0.66, 6.8, 7.8, 8.5], "optB88-vdW": [-0.02, 0.79, 5.4, 6.6, 7.5], "RPBE": [0.13, 0.91, 4.2, 5.6, 6.7], "bonds_at_the_saddle": "C–H 1.54 Å", "log10_prefactor": 13.6}, {"step": "CH3NC(CH3)NCH2* → CH3NC(CH3)NCH2(g)", "times": "2", "rev-vdW-DF2": [2.6, 2.6, -7.7, -3.0, 0.2], "r²SCAN+rVV10": [2.86, 2.86, -10.5, -5.3, -1.7], "optB88-vdW": [2.6, 2.6, -7.7, -3.0, 0.2], "RPBE": [1.14, 1.14, 7.9, 9.8, 11.2], "log10_prefactor": 19.8}, {"step": "Rh(CO)2* → Rh(CO)* + CO*", "times": "2", "rev-vdW-DF2": [0.37, 0.65, 6.3, 7.5, 8.4], "r²SCAN+rVV10": [0.34, 0.61, 6.8, 8.0, 8.8], "optB88-vdW": [0.32, 0.63, 6.5, 7.7, 8.5], "RPBE": [0.16, 0.62, 6.7, 7.8, 8.6], "bonds_at_the_saddle": "Rh–C 2.63 Å", "log10_prefactor": 13.3}, {"step": "Rh(CO)* → Rh* + CO*", "times": "2", "rev-vdW-DF2": [0.17, 0.42, 8.1, 8.8, 9.4], "r²SCAN+rVV10": [0.16, 0.38, 8.6, 9.2, 9.7], "optB88-vdW": [0.18, 0.46, 7.7, 8.5, 9.1], "RPBE": [0.15, 0.56, 6.6, 7.6, 8.4], "bonds_at_the_saddle": "Rh–C 2.50 Å", "log10_prefactor": 12.6}, {"step": "CO* → CO(g)", "times": "4", "rev-vdW-DF2": [1.88, 1.88, -3.6, -0.3, 2.0], "r²SCAN+rVV10": [2.06, 2.06, -5.5, -1.9, 0.7], "optB88-vdW": [1.81, 1.81, -2.9, 0.3, 2.5], "RPBE": [1.52, 1.52, 0.2, 2.9, 4.7], "log10_prefactor": 16.3}, {"step": "2 H* → H2*", "rev-vdW-DF2": [0.47, 0.48, 7.8, 8.9, 9.7], "r²SCAN+rVV10": [0.49, 0.49, 7.6, 8.8, 9.6], "optB88-vdW": [0.45, 0.48, 8.0, 9.1, 9.9], "RPBE": [0.43, 0.45, 8.3, 9.3, 10.0], "bonds_at_the_saddle": "H–H 1.18 Å", "log10_prefactor": 13.2}, {"step": "H2* → H2(g)", "rev-vdW-DF2": [0.52, 0.52, 9.4, 10.3, 10.9], "r²SCAN+rVV10": [0.71, 0.71, 7.3, 8.5, 9.4], "optB88-vdW": [0.41, 0.41, 10.5, 11.2, 11.6], "RPBE": [0.3, 0.3, 11.7, 12.1, 12.5], "log10_prefactor": 14.8}, {"step": "Rh* → Rh(s)", "times": "2", "reaction_energy_eV": {"rev-vdW-DF2": -1.04, "r²SCAN+rVV10": -1.07, "optB88-vdW": -0.93, "RPBE": -0.76}}, {"step": "2/9 Rh(s) + Al* → 1/9 Rh2Al9(s)", "times": "9", "reaction_energy_eV": {"rev-vdW-DF2": -0.01, "r²SCAN+rVV10": -0.07, "optB88-vdW": 0.0, "RPBE": -0.24}}]}, {"dose": "AlH3(N(CH3)3)", "sum": "9 AlH3(N(CH3)3)(g) → 9 Al* + 9 N(CH3)3(g) + 27/2 H2(g)", "steps": [{"step": "AlH3(N(CH3)3)(g) → AlH3(N(CH3)3)*", "times": "9", "rev-vdW-DF2": [-3.18, 0.0, 4.9, 4.9, 4.9], "r²SCAN+rVV10": [-3.62, 0.0, 4.9, 4.9, 4.9], "optB88-vdW": [-3.03, 0.0, 4.9, 4.9, 4.9], "RPBE": [-2.24, 0.0, 4.9, 4.9, 4.9]}, {"step": "AlH3(N(CH3)3)* → AlH2(N(CH3)3)* + H*", "times": "9", "rev-vdW-DF2": [-0.02, 0.06, 12.9, 13.0, 13.0], "r²SCAN+rVV10": [-0.01, 0.07, 12.9, 12.9, 13.0], "optB88-vdW": [0.0, 0.08, 12.7, 12.8, 12.9], "RPBE": [-0.02, 0.07, 12.9, 13.0, 13.0], "bonds_at_the_saddle": "Al–H 2.53 Å", "log10_prefactor": 13.5}, {"step": "AlH2(N(CH3)3)* → AlH(N(CH3)3)* + H*", "times": "9", "rev-vdW-DF2": [-0.12, 0.07, 12.7, 12.8, 12.9], "r²SCAN+rVV10": [-0.23, 0.08, 12.6, 12.7, 12.8], "optB88-vdW": [0.01, 0.09, 12.5, 12.6, 12.7], "RPBE": [-0.09, 0.07, 12.7, 12.8, 12.9], "bonds_at_the_saddle": "Al–H 2.63 Å", "log10_prefactor": 13.4}, {"step": "AlH(N(CH3)3)* → Al(N(CH3)3)* + H*", "times": "9", "rev-vdW-DF2": [-0.22, 0.03, 13.0, 13.1, 13.1], "r²SCAN+rVV10": [-0.21, 0.04, 13.0, 13.1, 13.1], "optB88-vdW": [-0.2, 0.05, 13.0, 13.1, 13.1], "RPBE": [-0.23, 0.03, 13.0, 13.1, 13.1], "bonds_at_the_saddle": "Al–H 2.42 Å", "log10_prefactor": 13.4}, {"step": "Al(N(CH3)3)* → Al* + N(CH3)3*", "times": "9", "rev-vdW-DF2": [0.44, 1.06, 2.7, 4.6, 5.9], "r²SCAN+rVV10": [0.62, 1.3, 0.2, 2.5, 4.1], "optB88-vdW": [0.38, 1.01, 3.3, 5.1, 6.3], "RPBE": [0.79, 1.06, 2.7, 4.6, 5.9], "bonds_at_the_saddle": "Al–N 3.48 Å", "log10_prefactor": 13.9}, {"step": "N(CH3)3* → N(CH3)3(g)", "times": "9", "rev-vdW-DF2": [1.03, 1.03, 6.7, 8.4, 9.5], "r²SCAN+rVV10": [1.13, 1.13, 5.6, 7.5, 8.8], "optB88-vdW": [1.12, 1.12, 5.7, 7.6, 8.8], "RPBE": [0.12, 0.12, 13.0, 13.1, 13.1], "log10_prefactor": 17.4}, {"step": "2 H* → H2*", "times": "27/2", "values": "as above"}, {"step": "H2* → H2(g)", "times": "27/2", "values": "as above"}]}]}, "competing_reactions": {"fastest_steps_of_each_reactant_and_ligand": {"Rh(Me-amd)(CO)2*": [{"step": "Rh(Me-amd)(CO)2* → Rh(CO)2* + Me-amd*", "values": "as above"}, {"step": "Rh(Me-amd)(CO)2* → Rh(Me-amd)(CO)* + CO*", "rev-vdW-DF2": [-0.73, 8.4, 9.3, 10.0], "r²SCAN+rVV10": [-0.8, 8.3, 9.3, 9.9], "optB88-vdW": [-0.68, 0.56, 8.0, 9.0, 9.7], "RPBE": [-0.7, 0.25, 11.3, 11.7, 12.0], "bonds_at_the_saddle": "Rh–C 2.89 Å", "log10_prefactor": 13.9}, {"step": "Rh(Me-amd)(CO)2* → Rh(CH3NC(CH3)NCH2)(CO)2* + H*", "rev-vdW-DF2": [-0.17, 6.2, 7.6, 8.6], "r²SCAN+rVV10": [-0.25, 0.92, 5.7, 7.2, 8.3], "optB88-vdW": [-0.05, 0.97, 5.3, 6.8, 7.9], "RPBE": [0.0, 0.77, 7.3, 8.5, 9.4], "bonds_at_the_saddle": "C–H 2.00 Å", "log10_prefactor": 15.3}, {"step": "Rh(Me-amd)(CO)2* → Rh(Me-amd)(CO)2(g)", "rev-vdW-DF2": [3.02, 3.02, -11.5, -6.0, -2.2], "r²SCAN+rVV10": [3.42, 3.42, -15.7, -9.5, -5.1], "optB88-vdW": [3.05, 3.05, -11.8, -6.2, -2.4], "RPBE": [1.01, 1.01, 10.0, 11.7, 12.9], "log10_prefactor": 20.6}], "AlH3(N(CH3)3)*": [{"step": "AlH3(N(CH3)3)* → AlH2(N(CH3)3)* + H*", "values": "as above"}, {"step": "AlH3(N(CH3)3)* → AlH3* + N(CH3)3*", "rev-vdW-DF2": [0.31, 0.9, 5.1, 6.7, 7.8], "r²SCAN+rVV10": [0.36, 0.99, 4.2, 5.9, 7.1], "optB88-vdW": [0.31, 0.89, 5.2, 6.8, 7.9], "RPBE": [0.46, 0.81, 6.0, 7.4, 8.4], "bonds_at_the_saddle": "Al–N 3.93 Å", "log10_prefactor": 14.6}, {"step": "AlH3(N(CH3)3)* → AlH3(N(CH3)3)(g)", "rev-vdW-DF2": [3.18, 3.18, -16.0, -10.3, -6.3], "r²SCAN+rVV10": [3.62, 3.62, -20.8, -14.2, -9.6], "optB88-vdW": [3.03, 3.03, -14.4, -9.0, -5.2], "RPBE": [2.24, 2.24, -6.0, -2.0, 0.8], "log10_prefactor": 17.7}], "Me-amd*": [{"step": "Me-amd* → CH3NC(CH3)NCH2* + H*", "values": "as above"}], "CO*": [{"step": "CO* → CO(g)", "values": "as above"}, {"step": "CO* → C* + O*", "rev-vdW-DF2": [1.41, 2.69, -16.0, -11.1, -7.7], "r²SCAN+rVV10": [1.41, 2.88, -17.9, -12.7, -9.0], "optB88-vdW": [1.26, 2.67, -15.8, -10.9, -7.5], "RPBE": [1.98, 3.08, -20.1, -14.5, -10.6], "bonds_at_the_saddle": "C–O 1.78 Å", "log10_prefactor": 12.6}], "N(CH3)3*": [{"step": "N(CH3)3* → N(CH3)3(g)", "values": "as above"}, {"step": "N(CH3)3* → CH3N(CH2)CH3* + H*", "rev-vdW-DF2": [-0.01, 0.79, 5.5, 6.7, 7.6], "r²SCAN+rVV10": [-0.11, 0.76, 5.9, 7.1, 7.9], "optB88-vdW": [0.11, 0.93, 4.0, 5.5, 6.5], "RPBE": [0.23, 0.99, 3.4, 5.0, 6.1], "bonds_at_the_saddle": "C–H 1.53 Å", "log10_prefactor": 13.7}]}, "the_precursor_alone": {"about": "One dose and purge of the precursor on the clean face at 400 °C, in rev-vdW-DF2's simulation.", "gases_given_off_less_taken_up_per_nm2": {"CO(g)": 85000, "Rh(Me-amd)(CO)2(g)": -43000, "CH3NC(CH3)NCH2(g)": 23000, "H2(g)": 22000, "HCN(g)": 20000, "CH3CHNCH3(g)": 19000, "C2H2(g)": 350}, "left_on_each_nm2": {"CN*": 2.1, "C2*": 1.7}, "one_of_its_routes": "Rh(Me-amd)(CO)2(g) → Rh(s) + CH3NC(CH3)NCH2(g) + 2 CO(g) + 1/2 H2(g)", "steps": [{"step": "Rh(Me-amd)(CO)2(g) → Rh(Me-amd)(CO)2*", "values": "as above"}, {"step": "Rh(Me-amd)(CO)2* → Rh(CO)2* + Me-amd*", "values": "as above"}, {"step": "Me-amd* → CH3NC(CH3)NCH2* + H*", "values": "as above"}, {"step": "CH3NC(CH3)NCH2* → CH3NC(CH3)NCH2(g)", "values": "as above"}, {"step": "Rh(CO)2* → Rh(CO)* + CO*", "values": "as above"}, {"step": "Rh(CO)* → Rh* + CO*", "values": "as above"}, {"step": "CO* → CO(g)", "times": "2", "values": "as above"}, {"step": "2 H* → H2*", "times": "1/2", "values": "as above"}, {"step": "H2* → H2(g)", "times": "1/2", "values": "as above"}, {"step": "Rh* → Rh(s)", "values": "as above"}]}, "by_thermodynamics": {"about": "Each reactant's most favourable overall reaction by itself or with the film, whatever its rate, among the calculated solids and this network's gases, by rev-vdW-DF2's free energy at 300 °C.", "Rh(Me-amd)(CO)2": {"reaction": "10/3 RhAl(s) + Rh(Me-amd)(CO)2(g) → 2/3 Al2O3(s) + 2 AlN(s) + 13/3 Rh(s) + 15/4 C(s) + 9/4 CH4(g)", "electronic energy, and free energy at 200, 300 and 400 °C with each gas at 1 bar, in eV": {"rev-vdW-DF2": [-8.71, -8.67, -8.63, -8.59], "r²SCAN+rVV10": [-9.31, -9.28, -9.24, -9.19], "optB88-vdW": [-9.51, -9.48, -9.44, -9.39], "RPBE": [-5.64, -5.6, -5.56, -5.52]}, "agreement": "The functionals agree on the sign at 300 °C, where they differ by up to 3.88 eV, or 47% of its mean size."}, "AlH3(N(CH3)3)": {"reaction": "AlH3(N(CH3)3)(g) → AlN(s) + 3 CH4(g)", "electronic energy, and free energy at 200, 300 and 400 °C with each gas at 1 bar, in eV": {"rev-vdW-DF2": [-4.87, -5.97, -6.21, -6.44], "r²SCAN+rVV10": [-5.29, -6.39, -6.63, -6.86], "optB88-vdW": [-4.94, -6.04, -6.27, -6.5], "RPBE": [-4.98, -6.09, -6.32, -6.55]}, "agreement": "The functionals agree on the sign at 300 °C, where they differ by up to 0.42 eV, or 7% of its mean size."}}, "decomposition_in_the_gas": {"method": "Single points in Gaussian bases in our DFT code, on PBE0-D3(BJ) structures, for the single steps that a search with the learned potential OrbMol-v2 found likeliest. Saddles have transition-state theory's rates, and bonds that break without one a ceiling, from rejoining at every collision. The rates are for 10 Pa of the vapour in 100 Pa of N2, and are forward ones alone, so less is lost where the products rejoin. Surfaces, chains and routes of several steps aren't counted, and can be far faster. Against 5 measured rates of silanes' and aluminium alkyls' eliminations at high pressure, the rates were off by a mean factor of 18.1 in ωB97M-V, 19.8 in PBE0-D3(BJ) and 86.0 in r²SCAN-D4. As free-energy barriers, in ωB97M-V, 8 differences between them of over 0.2 eV (0.68 on average) were 29% off, and 100% had the right sign. So ωB97M-V missed our pass mark (tenfold, with differences under 50% off and 85% right in sign). No transition metal's rate was checked, nor the slowing at low pressure. These rates aren't in the simulation.", "Rh(Me-amd)(CO)2": {"fastest_at_400_°C": "Rh(Me-amd)(CO)2 → Rh(Me-amd)(CO) + CO", "log10 of a ceiling on the calculated channels' forward rate per second at 200, 300 and 400 °C": {"ωB97M-V": [-3.4, 0.4, 3.0], "PBE0-D3(BJ)": [-6.4, -2.1, 0.9], "r²SCAN-D4": [-8.4, -3.7, -0.4], "ωB97M(2)": [-6.0, -1.8, 1.2], "CCSD(T)": [-5.2, -1.1, 1.8]}}, "AlH3(N(CH3)3)": {"fastest_at_400_°C": "AlH3(N(CH3)3) → AlH3 + N(CH3)3", "log10 of a ceiling on the calculated channels' forward rate per second at 200, 300 and 400 °C": {"ωB97M-V": [2.3, 4.2, 5.3], "PBE0-D3(BJ)": [2.3, 4.2, 5.3], "r²SCAN-D4": [2.0, 4.1, 5.2], "ωB97M(2)": [2.2, 4.2, 5.3], "CCSD(T)": [2.1, 4.1, 5.3]}}}}, "simulated_growth": {"about": "Simulated every 25 °C. Growth is the metal's atoms a nm² in the last cycle, and counts from 0.15. It's unlimited, as in chemical vapour deposition, if it's over 30 or if a dose of the precursor by itself still deposits over a quarter as much after 200 to 1,900 s of it, on the shared steps, which lack any traps or routes that this cycle's add. That deposit may then still be changing, by tenfold or more. What one reactant deposits otherwise is named at about that share, and etching is a net loss of the metal. Such rates assume an endless supply of gas. Self-limited growth needn't be saturated, since the cycle may clear the residues that stop a reactant by itself. A window is where growth is self-limited, the metal's share of the deposit is within 9 at.% of the film's, the precursor doesn't go on depositing with its residues, and no foreign solid is named. One is named only if it's favoured at the end of every dose (in unlimited growth, of the precursor's), among the elements and the incomplete set of compounds, nearly all binary, that were calculated. The face also has to hold over one atom a nm² of each of its foreign elements, even if only in whole ligands, so a solid may be favoured within a window too. Of several, the one that gains most for each of its atoms is named, though another may be more stable. All four functionals put every checked deposition from a halide, a carbonyl or RuO4 too far uphill, by about half of its enthalpy's mean size, so a lack of growth, or etching, may be false even where they agree.", "doubt": "Any metal from the precursor by itself grows at this compound face's rates, though it would soon cover the face, so such growth may be false. As the precursor lands, a ligand already lets go of much of its hold on the metal, so its binding includes that, and its first barriers aren't those of the whole molecule. Whether a search finds such a form is partly chance, and can make similar precursors' binding differ by over 2 eV. The precursor's carbon has no sink in the model's main runs, so any that stays shuts the face, and limits the growth by assumption. A lack of deposition by the precursor alone, or a window's upper end, is therefore no sign that it's stable. In the other limit, if its carbon can also become graphite with no barrier, which may be too easy, the precursor alone first goes on depositing at 100 °C in rev-vdW-DF2. Only bare C atoms and chains become graphite, so any other fragments can jam the face, and delay that by over 100 K.", "rev-vdW-DF2": {"outcomes": {"50 °C": "no growth of RhAl; the co-reactant by itself, from the clean face, goes on depositing its own metal", "75 °C": "the cycles deposit an excess of the co-reactant's metal; the co-reactant by itself, from the clean face, goes on depositing its own metal", "100 °C": "unlimited growth, off the film's composition, with solid Al2O3 favoured; the co-reactant by itself, from the clean face, goes on depositing its own metal", "125 to 450 °C": "unlimited growth, off the film's composition, with solid C favoured; the co-reactant by itself, from the clean face, goes on depositing its own metal", "475 to 650 °C": "unlimited growth, off the film's composition, with solid C favoured; a dose converts or removes nearly all of the main solid within reach, so the amounts may depend on that assumed depth; the co-reactant by itself, from the clean face, goes on depositing its own metal"}, "°C": [100, 150, 200, 250, 300, 350, 400], "Rh in a cycle": [0.82, 26, 190, 860, 1200, 1100, 2600], "Al in a cycle": [24, 970, 18000, 190000, 1400000, 7000000, 11000000], "Rh from the precursor alone, with no sink for its carbon": [0.78, 30, 560, 4800, 18000, 30000, 42000], "Rh from the precursor alone, if its residues can form solids, and its carbon graphite, with no barrier": [0.78, 31, 570, 4800, 18000, 30000, 52000], "atoms from AlH3(N(CH3)3) alone, in one dose after a long exposure of the clean face": [24, 970, 18000, 190000, 1400000, 7000000, 11000000], "still_changing_in_the_last_cycle": "50 °C", "C left in broken ligands by its first dose": [0.016, 0.83, 3.4, 4.8, 4.7, 4.8, 5.6], "at_50_°C_where_the_cycles_give_no_growth": {"left_on_each_nm2": {"Al*": 12, "Rh(CO)2*": 3.5, "Al(N(CH3)3)*": 3.4, "H*": 0.87}, "most_limiting_step": "Rh(CO)2* → Rh(CO)* + CO*, in the dose and purge of AlH3(N(CH3)3). Its barrier on the bare face is 0.65 eV. Made ten times faster both ways, it raises the growth a few cycles later from 0.0035 to 0.014, the most of 15 tried that pile up no residue. Over the last 20 of 200 more cycles the mean growth is 0.014 with that haste, and 0.0035 without."}}, "r²SCAN+rVV10": {"outcomes": {"50 to 75 °C": "no growth of RhAl", "100 to 150 °C": "unlimited growth, off the film's composition, with solid Al2O3 favoured", "175 to 225 °C": "unlimited growth, off the film's composition, with solid C favoured", "250 to 300 °C": "unlimited growth, off the film's composition, with solid C favoured; the co-reactant by itself, from the clean face, goes on depositing its own metal", "325 °C": "unlimited growth, with solid C favoured; the co-reactant by itself, from the clean face, goes on depositing its own metal", "350 to 475 °C": "unlimited growth, off the film's composition, with solid C favoured; the co-reactant by itself, from the clean face, goes on depositing its own metal", "500 to 650 °C": "unlimited growth, off the film's composition, with solid C favoured; a dose converts or removes nearly all of the main solid within reach, so the amounts may depend on that assumed depth; the co-reactant by itself, from the clean face, goes on depositing its own metal"}, "°C": [100, 150, 200, 250, 300, 350, 400], "Rh in a cycle": [0.84, 16, 360, 2900, 17000, 23000, 16000], "Al in a cycle": [0.036, 1.5, 56, 970, 11000, 82000, 470000], "Rh from the precursor alone, with no sink for its carbon": [0.4, 17, 360, 5000, 37000, 97000, 120000], "Rh from the precursor alone, if its residues can form solids, and its carbon graphite, with no barrier": [0.4, 17, 360, 5000, 37000, 97000, 120000], "atoms from AlH3(N(CH3)3) alone, in one dose after a long exposure of the clean face": [0, 1.8, 53, 970, 11000, 82000, 470000], "C left in broken ligands by its first dose": [0.013, 0.021, 0.12, 0.62, 2.2, 4.3, 4.6], "at_75_°C_where_the_cycles_give_no_growth": {"left_on_each_nm2": {"Al(N(CH3)3)*": 3.5, "Rh(CO)2*": 3.4, "H*": 1.1, "CO*": 0.12}, "most_limiting_step": "Rh(CO)* → Rh* + CO*, in the dose and purge of AlH3(N(CH3)3). Its barrier on the bare face is 0.38 eV. Made ten times faster both ways, it raises the growth a few cycles later from 0.087 to 0.27, the most of 5 tried that pile up no residue. Over the last 20 of 200 more cycles the mean growth is 0.27 with that haste, and 0.086 without. It makes a bare adatom, which real growth may not need."}}, "optB88-vdW": {"outcomes": {"50 °C": "the cycles deposit an excess of the co-reactant's metal; the co-reactant by itself, from the clean face, goes on depositing its own metal", "75 °C": "unlimited growth, off the film's composition, with solid Al2O3 favoured; the co-reactant by itself, from the clean face, goes on depositing its own metal", "100 °C": "unlimited growth, off the film's composition, with solid C favoured; the co-reactant by itself, from the clean face, goes on depositing its own metal", "125 to 150 °C": "unlimited growth, off the film's composition, with solid C favoured; a dose converts or removes nearly all of the main solid within reach, so the amounts may depend on that assumed depth; the co-reactant by itself, from the clean face, goes on depositing its own metal", "175 to 425 °C": "unlimited growth, off the film's composition, with solid C favoured; the co-reactant by itself, from the clean face, goes on depositing its own metal", "450 to 650 °C": "unlimited growth, off the film's composition, with solid C favoured; a dose converts or removes nearly all of the main solid within reach, so the amounts may depend on that assumed depth; the co-reactant by itself, from the clean face, goes on depositing its own metal"}, "°C": [100, 150, 200, 250, 300, 350, 400], "Rh in a cycle": [1.7, 38, 78, 210, 500, 890, 1800], "Al in a cycle": [120, 4000, 65000, 610000, 3900000, 11000000, 11000000], "Rh from the precursor alone, with no sink for its carbon": [1.7, 24, 250, 1600, 6800, 13000, 11000], "Rh from the precursor alone, if its residues can form solids, and its carbon graphite, with no barrier": [1.7, 26, 250, 1800, 7000, 14000, 24000], "atoms from AlH3(N(CH3)3) alone, in one dose after a long exposure of the clean face": [120, 4000, 65000, 610000, 3900000, 11000000, 11000000], "still_changing_in_the_last_cycle": "100 °C", "C left in broken ligands by its first dose": [0.2, 8.6, 13, 4.9, 4.9, 5.2, 7.5]}, "RPBE": {"outcomes": {"50 °C": "no growth of RhAl; the co-reactant by itself, from the clean face, goes on depositing its own metal", "75 to 100 °C": "unlimited growth, off the film's composition; the co-reactant by itself, from the clean face, goes on depositing its own metal", "125 to 550 °C": "unlimited growth, off the film's composition, with solid C favoured; the co-reactant by itself, from the clean face, goes on depositing its own metal", "575 to 650 °C": "unlimited growth, off the film's composition, with solid C favoured; a dose converts or removes nearly all of the main solid within reach, so the amounts may depend on that assumed depth; the co-reactant by itself, from the clean face, goes on depositing its own metal"}, "°C": [100, 150, 200, 250, 300, 350, 400], "Rh in a cycle": [3.3, 63, 600, 2700, 2800, 290, 250], "Al in a cycle": [25, 1000, 19000, 200000, 1400000, 7100000, 11000000], "Rh from the precursor alone, with no sink for its carbon": [2.5, 62, 600, 2700, 9000, 18000, 33000], "Rh from the precursor alone, if its residues can form solids, and its carbon graphite, with no barrier": [2.5, 62, 600, 2700, 9000, 18000, 34000], "atoms from AlH3(N(CH3)3) alone, in one dose after a long exposure of the clean face": [26, 1000, 19000, 200000, 1400000, 7100000, 11000000], "still_changing_in_the_last_cycle": "50 and 300 to 325 °C", "C left in broken ligands by its first dose": [0, 0, 0, 0.0087, 0.13, 0.23, 0.38], "at_50_°C_where_the_cycles_give_no_growth": {"left_on_each_nm2": {"Al*": 12, "CO*": 4.0, "Al(N(CH3)3)*": 3.4}, "most_limiting_step": "Al(N(CH3)3)* → Al* + N(CH3)3*, in the dose and purge of AlH3(N(CH3)3). Its barrier on the bare face is 1.06 eV. Made ten times faster both ways, it raises the growth a few cycles later from 0.14 to 0.54, the most of 17 tried that pile up no residue. Over the last 20 of 200 more cycles the mean growth is 0.37 with that haste, and 0.14 without."}}, "rev-vdW-DF2, if every adsorbate crowds every other": {"50 to 75 °C": "the cycles deposit an excess of the co-reactant's metal; the co-reactant by itself, from the clean face, goes on depositing its own metal", "100 to 200 °C": "unlimited growth, off the film's composition; the co-reactant by itself, from the clean face, goes on depositing its own metal", "225 to 600 °C": "unlimited growth, off the film's composition, with solid C favoured; the co-reactant by itself, from the clean face, goes on depositing its own metal", "625 to 650 °C": "unlimited growth, off the film's composition, with solid AlN favoured; the co-reactant by itself, from the clean face, goes on depositing its own metal"}}, "one_simulated_cycle": {"about": "Cycle 100 of rev-vdW-DF2's simulation at 100 °C, on each nm². Only the largest amounts are given.", "doses": [{"dose": "Rh(Me-amd)(CO)2", "gases_given_off_less_taken_up": {"CO(g)": 1.4, "Rh(Me-amd)(CO)2(g)": -0.82, "N(CH3)3(g)": 0.37, "H2(g)": 0.32, "CH3NC(CH3)NCH2(g)": 0.28, "AlH2(Me-amd)(g)": 0.0085}, "left_after_its_purge": {"Al*": 16, "Rh(CO)2*": 3.1, "Al(N(CH3)3)*": 2.6, "Al(Me-amd)*": 0.54, "AlH*": 0.45, "CO*": 0.44}, "change_in_solids": {"Al(s)": -1.4, "Rh2Al9(s)": 0.17}}, {"dose": "AlH3(N(CH3)3)", "gases_given_off_less_taken_up": {"H2(g)": 36, "AlH3(N(CH3)3)(g)": -25, "N(CH3)3(g)": 24, "AlH2(Me-amd)(g)": 0.54, "CO(g)": 0.23}, "left_after_its_purge": {"Al*": 16, "Al(N(CH3)3)*": 3.0, "Rh(CO)2*": 2.6, "CO*": 1.1, "AlH*": 0.83, "CH3NC(CH3)NC*": 0.16}, "change_in_solids": {"Al(s)": 22, "Rh2Al9(s)": 0.21}}]}, "simulated_window_up_to_400_°C": {"rev-vdW-DF2": "none", "r²SCAN+rVV10": "none", "optB88-vdW": "none", "RPBE": "none", "agreement": "No functional has one.", "rev-vdW-DF2, if every adsorbate crowds every other": "none"}}